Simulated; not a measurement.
{"series": "Core levels after a step on bare anatase TiO₂(101): MoO₂Cl₂ loses one Cl after another, the first as it arrives from the gas", "what_changes": "the number of ligands already lost", "about": "These values are gathered from the members' own records, and the series may have further members that aren't given here. A pair of members is compared in the methods that have both. The methods disagree on it if two put it in opposite orders, each by more than any stated margin, and it's otherwise too close to tell if one is within that margin. Signs are counted likewise. A percentage is null where the mean size is within the margin. Agreement between methods doesn't show that they're right.", "quantities": [{"quantity": "Mo 3d5/2 binding energy from the clean face's vacuum level, in eV", "methods_and_checks": ["Plane-wave PAW DFT in VASP 6.6.1, as the difference of total energies with and without a core hole, corrected on a surface for the hole's periodic images. Each functional takes the same structure, which r²SCAN+rVV10 in our DFT code relaxed, mostly from a learned potential's proposal. Each element's binding energies are tied to one measured line, so the functionals' agreement on their size shows little, and it's their changes between members that test them. The runs have a frozen core, and on our test molecules r²SCAN's 2p shifts of Al, Si, P and S were on average 6 to 7% larger than all-electron PySCF's, by up to 0.6 eV, and some metals' were off by as large a share or more. A small shift whose initial- and final-state parts nearly cancel can be off by a larger one. A member with unlike atoms of an element gives the sort that its note names. Unless the quantity names an element, that atom can be of another element from one member to the next, as the one that binds comes first. Outside metals each face has its own zero, its vacuum level, so a change of binding energy between faces includes that of their potentials, and spectra wouldn't show it as it stands. Members can differ in their site and coverage, and their own records have the known errors."], "members": [{"member": "0", "note": "3d5/2 of Mo in ClMoO2, bonded to 2 O and Cl, and to O of the surface; its own record has a doubt; its sort is unchecked against measurements. Its energy was slow to settle, probably as electrons drifted into a level that the hole pulls down, so every functional's value may include some or all of that transfer.", "r²SCAN": 238.07, "HSE06": 238.91, "PBEsol": 237.52}, {"member": "1", "note": "3d5/2 of Mo in MoO2, bonded to 2 O, and to 2 O of the surface; its own record has a doubt; its sort is unchecked against measurements", "r²SCAN": 237.53, "HSE06": 238.34, "PBEsol": 237.02}], "agreement": {"margin": 0.1, "all methods": {"on_each_member's_sign": {"agree": 2, "disagree": 0}, "on_each_pair's_order": {"agree": 1, "disagree": 0}}, "HSE06 against r²SCAN": {"on_each_member's_sign": {"agree": 2, "disagree": 0}, "on_each_pair's_order": {"agree": 1, "disagree": 0}, "mean_difference": 0.825, "mean_absolute_difference_as_percent_of_the_mean_size": 0.3, "mean_absolute_difference_in_changes_between_members_as_percent_of_their_mean_size": 5.6}, "PBEsol against r²SCAN": {"on_each_member's_sign": {"agree": 2, "disagree": 0}, "on_each_pair's_order": {"agree": 1, "disagree": 0}, "mean_difference": -0.53, "mean_absolute_difference_as_percent_of_the_mean_size": 0.2, "mean_absolute_difference_in_changes_between_members_as_percent_of_their_mean_size": 7.4}}}, {"quantity": "Cl 2p3/2 binding energy from the clean face's vacuum level, in eV", "methods_and_checks": ["Plane-wave PAW DFT in VASP 6.6.1, as the difference of total energies with and without a core hole, corrected on a surface for the hole's periodic images. Each functional takes the same structure, which r²SCAN+rVV10 in our DFT code relaxed, mostly from a learned potential's proposal. Each element's binding energies are tied to one measured line, so the functionals' agreement on their size shows little, and it's their changes between members that test them. The runs have a frozen core, and on our test molecules r²SCAN's 2p shifts of Al, Si, P and S were on average 6 to 7% larger than all-electron PySCF's, by up to 0.6 eV, and some metals' were off by as large a share or more. A small shift whose initial- and final-state parts nearly cancel can be off by a larger one. A member with unlike atoms of an element gives the sort that its note names. Unless the quantity names an element, that atom can be of another element from one member to the next, as the one that binds comes first. Outside metals each face has its own zero, its vacuum level, so a change of binding energy between faces includes that of their potentials, and spectra wouldn't show it as it stands. Members can differ in their site and coverage, and their own records have the known errors."], "members": [{"member": "0", "note": "2p3/2 of Cl, bonded to Ti of the surface; its sort is unchecked against measurements", "r²SCAN": 203.15, "HSE06": 203.21, "PBEsol": 203.19}, {"member": "1", "note": "2p3/2 of Cl, bonded to 2 Ti of the surface; its sort is unchecked against measurements", "r²SCAN": 203.91, "HSE06": 204.01, "PBEsol": 203.91}], "agreement": {"margin": 0.1, "all methods": {"on_each_member's_sign": {"agree": 2, "disagree": 0}, "on_each_pair's_order": {"agree": 1, "disagree": 0}}, "HSE06 against r²SCAN": {"on_each_member's_sign": {"agree": 2, "disagree": 0}, "on_each_pair's_order": {"agree": 1, "disagree": 0}, "mean_difference": 0.08, "mean_absolute_difference_as_percent_of_the_mean_size": 0.0, "mean_absolute_difference_in_changes_between_members_as_percent_of_their_mean_size": 5.3}, "PBEsol against r²SCAN": {"on_each_member's_sign": {"agree": 2, "disagree": 0}, "on_each_pair's_order": {"agree": 1, "disagree": 0}, "mean_difference": 0.02, "mean_absolute_difference_as_percent_of_the_mean_size": 0.0, "mean_absolute_difference_in_changes_between_members_as_percent_of_their_mean_size": 5.3}}}, {"quantity": "O 1s binding energy from the clean face's vacuum level, in eV", "methods_and_checks": ["Plane-wave PAW DFT in VASP 6.6.1, as the difference of total energies with and without a core hole, corrected on a surface for the hole's periodic images. Each functional takes the same structure, which r²SCAN+rVV10 in our DFT code relaxed, mostly from a learned potential's proposal. Each element's binding energies are tied to one measured line, so the functionals' agreement on their size shows little, and it's their changes between members that test them. The runs have a frozen core, and on our test molecules r²SCAN's 2p shifts of Al, Si, P and S were on average 6 to 7% larger than all-electron PySCF's, by up to 0.6 eV, and some metals' were off by as large a share or more. A small shift whose initial- and final-state parts nearly cancel can be off by a larger one. A member with unlike atoms of an element gives the sort that its note names. Unless the quantity names an element, that atom can be of another element from one member to the next, as the one that binds comes first. Outside metals each face has its own zero, its vacuum level, so a change of binding energy between faces includes that of their potentials, and spectra wouldn't show it as it stands. Members can differ in their site and coverage, and their own records have the known errors."], "members": [{"member": "0", "note": "1s of O in ClMoO2, bonded to Mo, and to Ti of the surface; its sort is unchecked against measurements", "r²SCAN": 536.51, "HSE06": 536.59, "PBEsol": 536.54}, {"member": "1", "note": "1s of O in MoO2, bonded to Mo, and to Ti of the surface; its sort is unchecked against measurements", "r²SCAN": 535.84, "HSE06": 535.89, "PBEsol": 535.93}], "agreement": {"margin": 0.1, "all methods": {"on_each_member's_sign": {"agree": 2, "disagree": 0}, "on_each_pair's_order": {"agree": 1, "disagree": 0}}, "HSE06 against r²SCAN": {"on_each_member's_sign": {"agree": 2, "disagree": 0}, "on_each_pair's_order": {"agree": 1, "disagree": 0}, "mean_difference": 0.065, "mean_absolute_difference_as_percent_of_the_mean_size": 0.0, "mean_absolute_difference_in_changes_between_members_as_percent_of_their_mean_size": 4.5}, "PBEsol against r²SCAN": {"on_each_member's_sign": {"agree": 2, "disagree": 0}, "on_each_pair's_order": {"agree": 1, "disagree": 0}, "mean_difference": 0.06, "mean_absolute_difference_as_percent_of_the_mean_size": 0.0, "mean_absolute_difference_in_changes_between_members_as_percent_of_their_mean_size": 9.0}}}, {"quantity": "shift from the substrate's own line, of a surface atom that the species has changed, in eV", "methods_and_checks": ["Plane-wave PAW DFT in VASP 6.6.1, as the difference of total energies with and without a core hole, corrected on a surface for the hole's periodic images. Each functional takes the same structure, which r²SCAN+rVV10 in our DFT code relaxed, mostly from a learned potential's proposal. Each element's binding energies are tied to one measured line, so the functionals' agreement on their size shows little, and it's their changes between members that test them. The runs have a frozen core, and on our test molecules r²SCAN's 2p shifts of Al, Si, P and S were on average 6 to 7% larger than all-electron PySCF's, by up to 0.6 eV, and some metals' were off by as large a share or more. A small shift whose initial- and final-state parts nearly cancel can be off by a larger one. A member with unlike atoms of an element gives the sort that its note names. Unless the quantity names an element, that atom can be of another element from one member to the next, as the one that binds comes first. Outside metals each face has its own zero, its vacuum level, so a change of binding energy between faces includes that of their potentials, and spectra wouldn't show it as it stands. Members can differ in their site and coverage, and their own records have the known errors."], "members": [{"member": "0", "note": "2p3/2 of surface Ti bonded to 5 O, and to O of the species; its sort is unchecked against measurements", "r²SCAN": -0.03, "HSE06": -0.05, "PBEsol": -0.03}, {"member": "1", "note": "2p3/2 of surface Ti bonded to 5 O, and to O of the species; its sort is unchecked against measurements", "r²SCAN": -0.07, "HSE06": -0.1, "PBEsol": -0.05}], "agreement": {"margin": 0.1, "all methods": {"on_each_member's_sign": {"agree": 0, "disagree": 0, "too_close_to_tell": 2}, "on_each_pair's_order": {"agree": 0, "disagree": 0, "too_close_to_tell": 1}}, "HSE06 against r²SCAN": {"on_each_member's_sign": {"agree": 0, "disagree": 0, "too_close_to_tell": 2}, "on_each_pair's_order": {"agree": 0, "disagree": 0, "too_close_to_tell": 1}, "mean_difference": -0.025, "mean_absolute_difference_as_percent_of_the_mean_size": null, "mean_absolute_difference_in_changes_between_members_as_percent_of_their_mean_size": null}, "PBEsol against r²SCAN": {"on_each_member's_sign": {"agree": 0, "disagree": 0, "too_close_to_tell": 2}, "on_each_pair's_order": {"agree": 0, "disagree": 0, "too_close_to_tell": 1}, "mean_difference": 0.01, "mean_absolute_difference_as_percent_of_the_mean_size": null, "mean_absolute_difference_in_changes_between_members_as_percent_of_their_mean_size": null}}}]}